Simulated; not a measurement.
{"formula": "CaYCuAg", "space_group": "F-43m", "property": "relaxed structure and formation energy", "method": {"name": "r²SCAN", "program": "dft", "known_error": "On alloys and other crystals with few anions or none in our tests, it missed measured formation enthalpies by 0.05 eV per atom and volumes by 1.5% on average. Its competing phases and elements may have used any of our builds. Put on one zero, their energies agreed within 0.13 meV per atom in nine of ten, but about one magnetic run in fifty ended in another state."}, "notes": ["A learned potential took the relaxation's first steps, and DFT finished it. No distortion of lower symmetry was looked for, except any that an order of spins or orbitals brings, so the crystal may be unstable against one.", "The hull is built from a list of measured and predicted phases of these elements, in the same method. Most of those were relaxed by a learned potential and then loosely by DFT, which in a few left the potential's cell as it was.", "In our tests the cohesive energies of 22 transition metals missed by 0.4 eV per atom on average, and a compound carries its elements' errors in proportion.", "The states at the Fermi level are averaged over about 0.1 eV.", "The formation energy is relative to fcc Ca, hcp Y (ferromagnetic in r²SCAN, unlike the real metal; the moments lower that metal by about 40 meV per Y atom), fcc Cu and fcc Ag.", "Our list of phases has no other structure of this formula, so none was compared."], "structure": {"cell": {"a": 7.13}, "sites": [["Ca", "4a", 0, 0, 0], ["Y", "4b", 0.5, 0.5, 0.5], ["Cu", "4c", 0.25, 0.25, 0.25], ["Ag", "4d", 0.75, 0.75, 0.75]], "relaxed_in": "r²SCAN", "before_relaxation": {"source": "a calculated one from the Alexandria database", "space_group": "F-43m", "cell": {"a": 7.185}, "sites": [["Ca", "4a", 0, 0, 0], ["Y", "4b", 0.5, 0.5, 0.5], ["Cu", "4c", 0.25, 0.25, 0.25], ["Ag", "4d", 0.75, 0.75, 0.75]]}}, "values": {"formation_energy_eV_per_atom": -0.174, "energy_above_hull_meV_per_atom": 100, "cohesive_energy_eV_per_atom": 3.42, "band_gap_eV": 0.0, "states_at_fermi_level_per_eV_per_atom": 0.76, "unenhanced_sommerfeld_coefficient_mJ_per_K2_per_mol_of_atoms": 1.79, "density_g_per_cm3": 5.51, "volume_Å3_per_atom": 22.65, "magnetic_order": "none", "dimensions_of_bonding": 3, "is_polar": false, "nearest_neighbours_Å": {"Ca–Ag": 3.09, "Ca–Cu": 3.09, "Y–Cu": 3.09}, "neighbours": {"Ca": "4 Cu at 3.09 Å, 4 Ag at 3.09 Å and 6 Y at 3.56 Å", "Y": "4 Cu at 3.09 Å, 4 Ag at 3.09 Å and 6 Ca at 3.56 Å", "Cu": "4 Ca at 3.09 Å, 4 Y at 3.09 Å and 6 Ag at 3.56 Å", "Ag": "4 Ca at 3.09 Å, 4 Y at 3.09 Å and 6 Cu at 3.56 Å"}, "lowest_mixture_of_other_formulas": [{"formula": "CaAg", "space_group": "Cmcm", "share_of_atoms": 0.5, "formation_energy_eV_per_atom": -0.306, "structure_is_from": "the Materials Project"}, {"formula": "YCu", "space_group": "Pnma", "share_of_atoms": 0.5, "formation_energy_eV_per_atom": -0.242, "structure_is_from": "the Materials Project"}], "energy_above_that_mixture_meV_per_atom": 100}, "notes_on_the_results": {"notes": ["No lower state came from starting with parallel or opposed spins."]}, "run_times": {"relaxation_and_ground_state": ["The learned potential PET-MAD, first guess at the structure, which DFT may not use (4 atoms): 9 s on 4 vCPUs (AMD EPYC).", "r²SCAN single point, 9 runs: from 4 s (4 atoms, 432 k-points, light settings) to 25 s (8 atoms, 256 k-points, spin-polarised, light settings) on 4 vCPUs, summing to 1.7 min.", "r²SCAN relaxation, 2 runs (4 atoms): 5 s (432 k-points, 3 steps) and 18 s (13×13×13 k-mesh, 4 steps) on 4 vCPUs (AMD EPYC).", "r²SCAN single point with band energies (4 atoms, 8×8×8 k-mesh, bands at 96 k-points): 10 s on 4 vCPUs (AMD EPYC).", "Together these used 9.7 vCPU-minutes."]}}